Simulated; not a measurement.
{"formula": "CrTiF6", "space_group": "I4/mmm", "property": "Bader charges", "method": {"name": "r²SCAN+U (U = 1 eV on Cr and 1.4 eV on Ti), with Bader's analysis of the density", "program": "our DFT code", "known_error": "In our tests on over 100 crystals, our DFT code's and VASP's mean charges of an element differed by 0.01 e in the median, and by about 0.3 e at most, in perchlorates, where our DFT code's match a calculation with all the electrons."}, "notes": ["A Bader charge is not an oxidation state: in a salt it's usually smaller, and in an alloy it also counts how the atoms share the space.", "Our own script averages the atoms' charges, and gives any maximum of the density on a bond between two like atoms of a non-metal or metalloid to those atoms.", "The remaining notes are on the crystal's structure and ground state.", "In our tests on five chlorides and bromides, the gap in r²SCAN with a U was up to 1.5 eV too narrow. We have tested no fluoride, whose gap may be several eV too narrow.", "r²SCAN+U can choose the wrong magnetic order, or give one to a crystal that really has none."], "caution": "The crystal's structure or ground state is in some doubt; see the notes after the results.", "values": {"mean_charges_e": {"Cr": 1.71, "Ti": 2.59, "F": -0.72}, "mean_basin_volumes_Å3": {"Cr": 10.1, "Ti": 6.5, "F": 15.8}}, "structure": {"cell": {"a": 5.491, "c": 8.235}, "sites": [["Cr", "2a", 0, 0, 0], ["Ti", "2b", 0, 0, 0.5], ["F", "4e", 0, 0, 0.2755], ["F", "8h", 0.2563, 0.2563, 0]], "relaxed_in": "r²SCAN+U (U = 1 eV on Cr and 1.4 eV on Ti)", "starting_structure": "a calculated one, made by putting other elements into a structure from the Materials Project or the Crystallography Open Database and relaxing it with the learned potential PET-OMat"}, "ground_state": {"method": "r²SCAN+U", "program": "our DFT code", "energy_above_hull_meV_per_atom": 78, "magnetic_order": "antiferromagnetic"}, "notes_on_the_results": {"notes": ["The basins leave out 10% of the cell, where the density is under 0.001 electrons per bohr³.", "The remaining notes are on the crystal's structure and ground state.", "The crystal lies 78 meV per atom above another structure of this formula, one from our own calculations in space group P-1."]}, "run_times": {"this_property": ["Our DFT code, r²SCAN+U single point with Bader charges (16 atoms, 216 k-points, spin-polarised): 15 s on 16 vCPUs (AMD EPYC)."]}}